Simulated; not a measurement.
{"formula": "CeCrOS2", "space_group": "C2/m", "property": "electronic permittivity and Born charges", "method": {"name": "HSE06 perturbation theory, with the ions held, on the structure from r²SCAN, in its magnetic order", "program": "dft", "known_error": "In our tests of HSE06 on 15 magnetic insulators, beside four in which it gave no value or didn't finish, the electronic permittivity was typically 6% from the measured one, and no crystal's mean error was much over 10%, except in two compounds of Eu, whose values were 20 and 51% too high."}, "notes": ["HSE06, or a U, can also open a gap in a crystal that is really a metal, and an insulator's response then doesn't apply to it.", "The structure's stability wasn't tested in HSE06.", "The remaining notes are on the crystal's structure and ground state.", "r²SCAN leaves the 4f electron of trivalent Ce at the Fermi level, which can make an insulator a metal. A partly filled 4f shell has several states in r²SCAN, and a calculation can end in one that is up to 0.1 eV per atom above the lowest.", "r²SCAN can give a metal moments that are too large, or that the real one lacks, and can choose the wrong order."], "caution": "Some of these results are doubtful; see the notes after them.", "structure": {"cell": {"a": 11.467, "b": 3.722, "c": 7.96, "beta": 90.09}, "sites": [["Ce", "4i", 0.2326, 0, 0.7064], ["Cr", "2a", 0, 0, 0], ["Cr", "2d", 0, 0.5, 0.5], ["O", "4i", 0.333, 0, 0.4398], ["S", "4i", 0.0425, 0, 0.3022], ["S", "4i", 0.3644, 0, 0.0297]], "relaxed_in": "r²SCAN", "starting_structure": "a measured one from the Crystallography Open Database"}, "values": {"electronic_permittivity": null, "refractive_index": null, "principal_refractive_indices": null, "birefringence": null, "reflectance_below_the_gap": null, "electronic_polarisability_Å3_per_formula_unit": null, "electronic_permittivity_tensor": null, "born_charges_e": null}, "ground_state": {"method": "r²SCAN", "program": "dft", "energy_above_hull_meV_per_atom": 0, "magnetic_order": "ferromagnetic", "kind_of_order_is_decided_in_this_method": false}, "notes_on_the_results": {"notes": ["The field's first k-mesh was too coarse, so HSE06's response is from a finer one.", "The numbers that follow are only as calculated, and are too unsure to count as results. The response to a field didn't converge with the k-points of our usual mesh, nor with those of a finer one.", "Electronic permittivity ε∞, with the ions held: 8.75 along b, and from 6.76 to 7.67 in the plane of a and c, with a mean of 7.73. Well below the gap and above the vibrations, the mean gives a refractive index of 2.780, and the birefringence is 0.357.", "Born charges in e, as means over directions: Ce +4.34, Cr1 +2.58 (principal values +1.59, +2.72 and +3.42), Cr2 +2.83 (principal values +2.46, +2.71 and +3.33), O −2.83 (principal values −3.22, −2.77 and −2.50), S1 −1.94 (principal values −2.45, −1.82 and −1.54), S2 −2.28 (principal values −3.12, −2.21 and −1.50).", "The crystal has no gap in r²SCAN, and a separate run found one of 0.98 eV in HSE06. That gap is from a start with the d or f orbitals filled another way, which ends 8 meV per atom below the usual start, with no atom moved. A run from such a start needn't keep the magnetic order.", "The response's own runs had only the usual start, so they may be in a higher state than the one that has that gap.", "Where the gap without exact exchange is narrow or closed, as it is here, HSE06's electronic permittivity can be far off.", "The remaining notes are on the crystal's structure and ground state.", "The magnetic order is undecided, since the runs disagree on how the lowest states rank.", "The ground state's bands, in r²SCAN, touch or overlap only slightly, and that functional can close a real gap."]}, "run_times": {"this_property": ["HSE06 single point (10 atoms, 48 k-points, spin-polarised): 8.2 min on 16 vCPUs (AMD EPYC).", "HSE06 DFPT permittivity and Born charges with their ground state, 2 runs (10 atoms, spin-polarised): 40 min (48 k-points) and 4.2 h (225 k-points) on 32 vCPUs (AMD EPYC).", "PBEsol+U single point, 12 runs (10 atoms, spin-polarised): from 14 s (30 k-points, light settings) to 70 s (48 k-points) on 4 vCPUs (AMD EPYC), summing to 5.5 min.", "PBEsol+U single point (10 atoms, 540 k-points, spin-polarised): 47 s on 16 vCPUs (AMD EPYC).", "PBEsol+U search for the lowest filling of the orbitals, 2 runs (10 atoms, 24 k-points, spin-polarised, light settings): 14 to 38 s each on 4 vCPUs (AMD EPYC).", "PBEsol+U single point with band energies, 3 runs (10 atoms, 540 k-points, spin-polarised): from 42 s (bands at 11 k-points) to 71 s (bands at 314 k-points) on 16 vCPUs (AMD EPYC), summing to 2.7 min.", "Together these used 160 vCPU-hours."]}}